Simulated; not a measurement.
{"formula": "Cr2P2O7", "space_group": "C2/m", "property": "magnetocrystalline anisotropy and orbital moments", "method": {"name": "r²SCAN with spin–orbit coupling, in the projected form, by second variation", "program": "dft", "known_error": "Our tests hardly cover such a crystal, and so don't give its error. r²SCAN has no unique form for spins that can tilt. On 60 random magnets with small cells, in the DFT code but with older PAW data and coarser k-meshes, the spin–orbit part in its multicollinear form, which we trust less, differed from the projected form's by a median of 21%, and had the other sign for 6. In the projected form, second variation came within 10% of self-consistent runs for 56 of the 58 of those that had both."}, "notes": ["In the calculated order, spins are opposed in all of the Cr–Cr pairs at 3.17 Å and in none at 3.67 Å. The real crystal's pattern can be another.", "Spin–orbit coupling is added to the collinear state by second variation. In r²SCAN the spin moments within atomic spheres are Cr ±3.11 μB. This calculation leaves out the U, so its moments and gap differ from the ground state's. Without spin–orbit coupling, and on a rough k-mesh, the gap is about 1.8 eV.", "None of the insulators with first-row d³ or high-spin d⁵ ions that we set against measurement had a measured anisotropy over 0.3 meV per magnetic atom. Where the calculated one was larger, PBE and r²SCAN have differed by as much as a factor of two or three.", "The anisotropy is for 0 K, and includes the dipolar energy. We haven't tested the orbital moments against measurements.", "The remaining notes are on the crystal's structure and ground state.", "In our tests on oxides, the gap in r²SCAN with a U missed measured ones by 0.5 eV on average, and was about as often too wide as too narrow.", "r²SCAN+U can choose the wrong magnetic order, or give one to a crystal that really has none."], "caution": "Some of these results are doubtful; see the notes after them.", "structure": {"cell": {"a": 7.04, "b": 8.429, "c": 4.584, "beta": 108.35}, "sites": [["Cr", "4g", 0, 0.3118, 0], ["P", "4i", 0.1986, 0, 0.4097], ["O", "2c", 0, 0, 0.5], ["O", "4i", 0.3683, 0, 0.7189], ["O", "8j", 0.2022, 0.1497, 0.2299]], "relaxed_in": "r²SCAN+U (U = 1 eV on Cr)", "starting_structure": "a calculated one from the Alexandria database"}, "values": {"anisotropy_constant_MJ_per_m3": 1.11, "anisotropy_energy_meV_per_magnetic_atom": 0.45, "easy_axis": "[−0.79 0 1]", "hard_axis": "b", "direction_is_clear_of_the_known_error": null, "orbital_moments_μB": {"spins along [−0.79 0 1]": {"Cr": -0.034}, "spins along [0.59 0 1]": {"Cr": -0.011}}}, "ground_state": {"method": "r²SCAN+U", "program": "dft", "energy_above_hull_meV_per_atom": 45, "magnetic_order": "antiferromagnetic"}, "notes_on_the_results": {"notes": ["These values may be far off, even in sign, since it is an insulator whose Cr has 4 of one spin's d orbitals, and none of the other's, over 80% full.", "The easiest direction comes out as [−0.79 0 1]. Spins along [0.59 0 1] cost 0.45 meV per magnetic atom more, and along b, the hardest, 0.48. The barrier between the first two is K = 1.11 MJ/m³.", "In meV per magnetic atom, the energy along [0.59 0 1] less that along [−0.79 0 1] is made of +0.43 from spin–orbit coupling in second variation and +0.02 from the dipolar fields between the atoms (without a sample's shape). Half the change in each element's spin–orbit energy is Cr +0.44, P +0.00, O +0.00. That splits what two elements cause together equally between them, and would add up to the first part if second order were exact.", "Orbital moments are means over a site's atoms, projected on orthogonalised (Löwdin) atomic orbitals, in second variation, and positive where parallel to the atom's spin.", "The dipolar part is summed over the spin density of the run without spin–orbit coupling. It leaves out each atom's field on itself, taking an atom to be all the points that lie nearest to it. With touching spheres as the atoms, it would be +0.05 meV per magnetic atom, in place of +0.02.", "In its projected form, r²SCAN sees the spin density only along the direction that is being tested, so a tilt of the spins away from that direction has no exchange field.", "The finest k-mesh has 288 points, with a smearing of 0.05 eV. The directions are compared by their free energies at that smearing. The PAW data and the cutoff, of 594 eV, are the defaults of the DFT code.", "The remaining notes are on the crystal's structure and ground state.", "Another structure of this formula, a measured one (COD 2100551) in space group C2/c, lies 6 meV per atom below the crystal."]}, "run_times": {"this_property": ["r²SCAN single point (22 atoms, 36 k-points, spin-polarised): 14 s on 4 vCPUs (Intel Xeon).", "NumPy and SciPy, dipolar sum over the spin density: 12 s on 4 vCPUs (Intel Xeon).", "r²SCAN single point with force-theorem magnetic anisotropy, continued from the converged state (22 atoms, 36 k-points, 288-point k-mesh for the non-self-consistent bands, spin-polarised): 3.3 min on 4 vCPUs (Intel Xeon).", "Together these used 15 vCPU-minutes."]}}